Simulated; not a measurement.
{"formula": "ScAg2", "space_group": "I4/mmm", "property": "shifts of the vibrations at Γ with pressure", "method": {"name": "harmonic modes at Γ, from force constants by perturbation theory in r²SCAN, in cells with 2% less and more volume, with the shape and atoms relaxed", "program": "The DFT code, with our own scripts for the modes and their slopes", "known_error": "In our only test on a metal, Sb, the slope was nearly twice the measured one, while in 14 insulators without moments, half of 62 measured slopes, all under 10 cm⁻¹ per GPa, were met within 0.4."}, "notes": ["A Grüneisen parameter is −d ln ν/d ln V, and a slope is that times the frequency over the bulk modulus, both at zero pressure and 0 K.", "In our tests, two codes' Grüneisen parameters differed by up to 0.15 for lines above 170 cm⁻¹, and mostly by up to 0.4 for those from 90 to 150, and none under 90 was compared. For a line near 90 cm⁻¹ that pressure softens fast, they were −5.9 and −4.4.", "In our tests on 20 non-magnetic metals in r²SCAN, 1.5 times the k-points along each axis changed the highest line's Grüneisen parameter by 3% or less in 18, and by 10 and 14% in the other two.", "The k-points can move a metal's low modes far: in our tests a denser mesh raised one by half in one metal, and made a large imaginary one real in another."], "caution": "Some of these results are doubtful; see the notes after them.", "structure": {"cell": {"a": 3.535, "c": 8.911}, "sites": [["Sc", "2a", 0, 0, 0], ["Ag", "4e", 0, 0, 0.3331]], "relaxed_in": "r²SCAN", "starting_structure": "a calculated one from the Materials Project"}, "values": {"highest_mode_slope_cm-1_per_GPa": 4.1, "highest_mode_gruneisen_parameter": 1.87, "least_gruneisen_parameter_of_modes_from_50_cm-1": 1.74, "modes": [{"frequency_cm-1": 124, "symmetry": "Eg", "allowed_in": "Raman", "gruneisen_parameter": 2.4, "slope_cm-1_per_GPa": 3.0, "kinetic_energy_and_motion": "Ag 100%"}, {"frequency_cm-1": 144, "symmetry": "A1g", "allowed_in": "Raman", "gruneisen_parameter": 2.1, "slope_cm-1_per_GPa": 3.0, "kinetic_energy_and_motion": "Ag 100%"}, {"frequency_cm-1": 194, "symmetry": "Eu", "allowed_in": "infrared", "gruneisen_parameter": 1.74, "slope_cm-1_per_GPa": 3.5, "kinetic_energy_and_motion": "Sc 83%, Ag 17%"}, {"frequency_cm-1": 213, "symmetry": "A2u", "allowed_in": "infrared", "gruneisen_parameter": 1.87, "slope_cm-1_per_GPa": 4.1, "kinetic_energy_and_motion": "Sc 83%, Ag 17%"}], "bulk_modulus_GPa": 98, "percent_change_of_axes_for_1_percent_of_volume": {"a": 0.36, "c": 0.28}}, "ground_state": {"method": "r²SCAN", "program": "dft", "energy_above_hull_meV_per_atom": 0, "magnetic_order": "none"}, "notes_on_the_results": {"notes": ["If it's really a metal, free electrons largely hide the infrared lines.", "A separate calculation of its harmonic spectrum, by frozen waves, found no imaginary mode at its own wavevectors."]}, "run_times": {"this_property": ["r²SCAN relaxation in a fixed cell, 5 runs (3 atoms, 4,000 k-points): from 5 s (1 step) to 12 s (3 steps) on 16 vCPUs (Intel Xeon), summing to 45 s.", "r²SCAN DFPT Γ-point phonons with their ground state, 3 runs (3 atoms, 4,000 k-points): 3.1 to 6.3 min each on 16 vCPUs (Intel Xeon), summing to 14 min.", "Together these used 3.8 vCPU-hours."]}}